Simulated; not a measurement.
{"property": "core-level binding energies and their shifts (XPS)", "surface": "bare Ru(0001)", "species": "aniline (aniline), adsorbed whole. 3 of its C are each bonded to 1 Ru of the surface; its N is bonded to 1 Ru of the surface.", "structure_from": "r²SCAN+rVV10 in our DFT code relaxed it, after a search with a learned potential. It's the lowest structure found in which the adsorbate stays whole, and its reactions, which may lead lower, weren't searched for. In that functional it lies at -3.46 eV from the clean slab and the free adsorbate.", "series": ["Core levels after adsorption of ammonia and the primary amines, RNH2, on bare Ru(0001), changing the group R", "Core levels after adsorption of substituted benzenes on bare Ru(0001), changing the substituent", "Core levels after adsorption of aniline on the close-packed faces of bare metals, changing the metal", "Core levels after adsorption of aniline on the metals, nitrides and oxides that meet in selective deposition, changing the surface", "Core levels after adsorption of aniline on Ru(0001), changing how the surface is ended"], "slab": "The slab was cut from the bulk crystal, with 4 atomic layers. The lowest 2 are held at the bulk's places. Here its cell has 64 Ru, N, 6 C and 7 H in all, on 1.01 nm², which makes 0.99 of the added species per nm².", "definition": "A binding energy is the energy that takes one electron out of that atom's core shell, with the other electrons relaxed and the nuclei held, as in the main line of an X-ray photoelectron spectrum (XPS). It counts from the Fermi level. For a shift from a gas, the clean face's work function is added. A shift is this line less the other, so that a positive one is a higher binding energy. Its initial-state part is the change in the depth of the shell's Kohn–Sham level without a hole, and its final-state part is the rest, which is negative where the hole is better screened. Satellites, multiplets and vibrations are left out.", "method": "Plane-wave PAW DFT in VASP 6.6.1, in r²SCAN, RPBE and PBEsol, all on that one structure, with a cutoff of 450 eV, real-space projectors, Gaussian smearing of 0.15 eV, a shifted 3×3 mesh, and the Coulomb kernel cut off across the vacuum. The PAW files are Ru, N_GW, C and H. Each energy is the difference of two self-consistent total energies, with and without the hole (ΔSCF). The hole is spherical and has no spin, and the rest of the core is frozen. The runs have no spin. The electron goes to the Fermi level. Our own classical correction, for a charge and its mirror image with the calculated dipole, takes out the repulsion of the hole's periodic images. Charges are Bader's, from critic2, and count the hole's own. They're only a rough guide to a shift, since a hole makes its atom's basin swell, and the border between two atoms of one element moves easily. So a species' gain of Bader electrons overstates what the hole draws from the slab, most of all where its atom is bonded to the surface. A bond here is a distance within about 0.4 Å of the sum of two covalent radii.", "scale": "The calculation gives only differences, so each functional is made to match one measured line of each element, which no shift depends on: N 1s at 405.52 eV in NH3 gas (as given by Jana and Herbert, 2023); C 1s at 290.84 eV in CH4 gas (as given by Wang and Chong, 2025); Ru 3d5/2 at 280 eV from the Fermi level in ruthenium (as given by the X-Ray Data Booklet).", "known_errors": "Our lab check was on faces of metals, clean and with atoms or small molecules. r²SCAN missed 19 measured shifts of the substrate's own top atoms by 0.07 eV on average, or 20% of their mean size (RPBE by 0.06 eV and PBEsol by 0.06 eV), and by 0.1 at most, and had the right sign in 15 of the 15 of 0.2 eV or more. It missed 34 binding energies by 0.20 eV on average, or 0.05% (RPBE by 0.26 eV and PBEsol by 0.27 eV), and by 0.7 at most. In a change of those from one species or surface to another it missed by 0.29 eV, or 23% of the changes' mean size. That met our own marks. It had no case like this one, with such a species on this sort of substrate, so these values' errors may be larger. On the molecules by which we chose the PAW files, r²SCAN's shifts differed on average from those of all-electron PySCF, whose whole core relaxes, by 0.04 eV for N (1%; 8 molecules; 0.02 eV in the final-state part alone), 0.05 eV for C (1%; 10 molecules; 0.03 eV in the final-state part alone) and 0.34 eV for Ru (5%; 3 molecules; 0.07 eV in the final-state part alone). In tests on Al, Cu or Ru, a line moved by 0.02 eV on average and 0.07 at most with the holes twice as far apart, at the same coverage (6 holes, in PBEsol); by 0.01 eV on average and 0.02 at most with a finer k-mesh (6 holes, in PBEsol); by 0.04 eV on average and 0.14 at most with a cutoff of 600 eV and exact projectors (6 holes, in r²SCAN). At the top of a tall species the holes' distance moved one by 0.11 eV. No thicker slab of a metal was tested. No shift of a surface species from a free molecule was checked against measurements, and such a one also has the error of the face's vacuum level. The lines are for this coverage, and include the field of the species in the other cells. In three PBEsol tests outside metals, a quarter of the coverage moved a line by 0.14 to 0.37 eV, or 14 to 27% of the species' change to the vacuum level. A line also depends on its structure: bonds 0.02 Å shorter moved one molecule's Hf 4f by 0.22 eV.", "substrate": {"about": "Its own lines are of a hole in a supercell of 96 atoms of the bulk crystal, at the slab's calculated lattice. The scales' crystals have lattices of their own, so even a pure metal's line can differ a little from the one that sets its scale.", "binding_energy_eV": {"Ru 3d5/2": {"r²SCAN": 279.99, "RPBE": 280.0, "PBEsol": 279.99}}, "clean_face's_work_function_eV": {"r²SCAN": 5.05, "RPBE": 4.87, "PBEsol": 5.17}, "work_function_with_the_species_in_r²SCAN_eV": 3.52}, "lines": [{"line": "N 1s", "atom": "N1", "which_is": "N in aniline, bonded to 2 H and C, and to Ru of the surface", "atoms_like_it_with_itself": 1, "bond_lengths_ang": {"H": [1.01, 1.01], "C": [1.41], "surface Ru": [2.21]}, "height_over_the_clean_face's_outermost_heavy_atom_ang": 2.2, "binding_energy_eV": {"r²SCAN": 400.55, "RPBE": 400.5, "PBEsol": 400.53}, "shifts": [{"from": "free aniline's N bonded to 2 H and C", "eV": {"r²SCAN": 0.32, "RPBE": 0.17, "PBEsol": 0.39}, "initial-state_part_in_r²SCAN_eV": 3.15, "final-state_part_in_r²SCAN_eV": -2.83}], "in_r²SCAN": {"bader_charge_without_and_with_the_hole_e": [-1.25, -1.34], "species'_gain_of_bader_electrons_with_the_hole": 0.7, "correction_for_the_hole's_images_already_included_eV": 0.0}}, {"line": "C 1s", "atom": "C2", "which_is": "C in aniline, bonded to H and 2 C, and to Ru of the surface", "atoms_like_it_with_itself": 3, "bond_lengths_ang": {"H": [1.09], "C": [1.43, 1.45], "surface Ru": [2.15]}, "height_over_the_clean_face's_outermost_heavy_atom_ang": 2.2, "binding_energy_eV": {"r²SCAN": 284.55, "RPBE": 284.55, "PBEsol": 284.63}, "shifts": [{"from": "free aniline's C bonded to H and 2 C (the one at 289.86 eV in r²SCAN, 1.39 and 1.40 Å from its heavy neighbours)", "eV": {"r²SCAN": -0.26, "RPBE": -0.36, "PBEsol": -0.15}, "initial-state_part_in_r²SCAN_eV": 2.35, "final-state_part_in_r²SCAN_eV": -2.61}], "in_r²SCAN": {"bader_charge_without_and_with_the_hole_e": [0.0, -1.23], "species'_gain_of_bader_electrons_with_the_hole": 0.85, "range_of_the_like_atoms'_initial-state_shifts_from_this_one_eV": [-0.14, 0.02], "correction_for_the_hole's_images_already_included_eV": 0.0}}, {"line": "C 1s", "atom": "C3", "which_is": "C in aniline, bonded to N and 2 C", "atoms_like_it_with_itself": 1, "bond_lengths_ang": {"N": [1.41], "C": [1.43, 1.43]}, "height_over_the_clean_face's_outermost_heavy_atom_ang": 2.1, "binding_energy_eV": {"r²SCAN": 285.91, "RPBE": 285.83, "PBEsol": 285.97}, "shifts": [{"from": "free aniline's C bonded to N and 2 C", "eV": {"r²SCAN": -0.38, "RPBE": -0.49, "PBEsol": -0.25}, "initial-state_part_in_r²SCAN_eV": 2.86, "final-state_part_in_r²SCAN_eV": -3.24}], "in_r²SCAN": {"bader_charge_without_and_with_the_hole_e": [0.21, -0.82], "species'_gain_of_bader_electrons_with_the_hole": 0.9, "correction_for_the_hole's_images_already_included_eV": 0.0}}, {"line": "C 1s", "atom": "C4", "which_is": "C in aniline, bonded to H and 2 C", "atoms_like_it_with_itself": 2, "bond_lengths_ang": {"H": [1.09], "C": [1.43, 1.45]}, "height_over_the_clean_face's_outermost_heavy_atom_ang": 2.1, "binding_energy_eV": {"r²SCAN": 284.65, "RPBE": 284.63, "PBEsol": 284.74}, "shifts": [{"from": "free aniline's C bonded to H and 2 C (the mean of 2 such atoms, at 290.08 eV in r²SCAN)", "eV": {"r²SCAN": -0.37, "RPBE": -0.46, "PBEsol": -0.22}, "initial-state_part_in_r²SCAN_eV": 2.72, "final-state_part_in_r²SCAN_eV": -3.09}], "in_r²SCAN": {"bader_charge_without_and_with_the_hole_e": [-0.17, -1.21], "species'_gain_of_bader_electrons_with_the_hole": 0.86, "correction_for_the_hole's_images_already_included_eV": 0.0}}, {"line": "Ru 3d5/2", "atom": "Ru5", "which_is": "surface Ru bonded to 9 Ru, and to N of the species", "atoms_like_it_with_itself": 1, "bond_lengths_ang": {"Ru": "2.58 to 2.74", "species N": [2.21]}, "height_over_the_clean_face's_outermost_heavy_atom_ang": 0.0, "binding_energy_eV": {"r²SCAN": 279.84, "RPBE": 279.85, "PBEsol": 279.87}, "shifts": [{"from": "the substrate's own line", "eV": {"r²SCAN": -0.15, "RPBE": -0.15, "PBEsol": -0.12}, "initial-state_part_in_r²SCAN_eV": -0.14, "final-state_part_in_r²SCAN_eV": -0.01}], "in_r²SCAN": {"bader_charge_without_and_with_the_hole_e": [0.09, -0.19], "correction_for_the_hole's_images_already_included_eV": 0.0}}, {"line": "Ru 3d5/2", "atom": "Ru6", "which_is": "surface Ru bonded to 9 Ru, and to C of the species", "atoms_like_it_with_itself": 3, "bond_lengths_ang": {"Ru": "2.58 to 2.78", "species C": [2.15]}, "height_over_the_clean_face's_outermost_heavy_atom_ang": 0.0, "binding_energy_eV": {"r²SCAN": 279.73, "RPBE": 279.75, "PBEsol": 279.77}, "shifts": [{"from": "the substrate's own line", "eV": {"r²SCAN": -0.27, "RPBE": -0.24, "PBEsol": -0.23}, "initial-state_part_in_r²SCAN_eV": -0.26, "final-state_part_in_r²SCAN_eV": -0.01}], "in_r²SCAN": {"bader_charge_without_and_with_the_hole_e": [0.08, -0.21], "correction_for_the_hole's_images_already_included_eV": 0.0}}], "agreement_of_the_functionals": {"shifts_whose_sign_they_agree_on": 6, "shifts_whose_sign_they_disagree_on": 0, "their_mean_span": "0.16 eV, or 56% of the shifts' mean size"}, "clean_face's_top_atoms'_binding_energies_in_r²SCAN_eV": ["Ru bonded to 9 Ru, 0.0 Å deep: 279.65", "Ru bonded to 12 Ru, 2.0 Å deep: 280.16"], "structure": {"about": "In Å, with z along the outward normal. The atoms with lines are numbered, and the rest of the species and the slab's nearest atoms follow.", "cell_ang": [[10.788, 0.0, 0.0], [-5.394, 9.343, 0.0], [0.0, 0.0, 19.0]], "atoms": ["N1 0.00 0.00 0.00", "C2 1.23 2.12 -0.06", "C3 -0.02 1.41 -0.08", "C4 1.19 3.56 -0.11", "Ru5 -0.01 -0.32 -2.19", "Ru6 -1.40 2.04 -2.19", "C -1.28 2.09 -0.04", "C -1.28 3.53 -0.11", "C -0.05 4.27 -0.03", "H 0.85 -0.39 0.39", "H -0.83 -0.42 0.40", "H -2.14 1.57 0.37", "H -2.20 4.04 0.17", "H -0.07 5.28 0.36", "H 2.10 4.09 0.17", "H 2.10 1.63 0.37", "Ru 1.38 2.05 -2.20", "Ru -0.01 4.43 -2.18", "Ru -2.74 4.41 -2.21", "Ru -2.67 -4.92 -2.21", "Ru -2.71 2.84 -4.28", "Ru -0.01 -1.84 -4.27", "Ru -1.36 0.50 -4.27", "Ru 1.34 0.50 -4.27", "Ru -0.01 2.84 -4.30", "Ru 1.36 -2.63 -2.23", "Ru -4.10 2.04 -2.24", "Ru -1.38 -2.63 -2.23", "Ru -2.75 -0.31 -2.24", "Ru 2.73 -0.30 -2.24", "Ru 4.02 -2.58 -2.23", "Ru -6.72 2.04 -2.24", "Ru -4.04 -2.58 -2.23"]}, "run_times": ["the ground state of a slab in VASP, in PBEsol and then RPBE and then r²SCAN (78 atoms): 846 s on 16 vCPUs (Intel Xeon).", "a core hole of a slab in VASP, in PBEsol and then RPBE and then r²SCAN, 6 runs (78 atoms): 962 to 2,191 s each on 16 vCPUs (AMD EPYC)."]}